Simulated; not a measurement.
{"formula": "ZrSe2S", "space_group": "P2_1/m", "property": "Seebeck coefficient against doping and temperature", "of": {"carriers": "holes"}, "method": {"name": "Boltzmann equation at a constant relaxation time, on r²SCAN's bands with spin–orbit coupling and without rVV10", "program": "The DFT code and BoltzTraP2 26.3.1", "known_error": "In our tests on 18 doped crystals with gaps under 1 eV in r²SCAN, it missed 76 measured coefficients by 24 μV/K in the median, and nine in ten by under 100. Our checks add no k-points between the lines that a note describes, so a value can occasionally be off by several times what they show, above all where many bands cross near an edge, as in a supercell."}, "notes": ["Each mass is that of one parabolic band with as many holes and the same conductivity or Seebeck coefficient. Those are of the holes alone, and count the undoped crystal's own among them.", "While one sign of carrier conducts, the coefficient depends on how the relaxation time changes with energy, and not on its length. The second set of values has scattering in proportion to the density of states, which in doped crystals missed measurements by more, nearly always falling short, and sometimes had the wrong sign.", "Doping only moves the Fermi level in the static crystal's bands, which is crude at 10²¹ per cm³. Phonon drag and polarons are left out, and whether the crystal can be so doped or so heated isn't calculated."], "caution": "Some of these results are doubtful; see the notes after them.", "structure": {"cell": {"a": 5.288, "b": 3.709, "c": 9.36, "beta": 97.61}, "sites": [["Zr", "2e", 0.2167, 0.25, 0.3536], ["Se", "2e", 0.0512, 0.25, 0.8226], ["Se", "2e", 0.6108, 0.25, 0.8305], ["S", "2e", 0.7375, 0.25, 0.4497]], "relaxed_in": "r²SCAN+rVV10", "starting_structure": "a calculated one from the Open Quantum Materials Database"}, "values": {"net_doping_per_cm3": [1e+18, 1e+19, 1e+20, 1e+21], "seebeck_coefficient_microvolt_per_K": {"300 K": [659, 461, 264, 94], "600 K": [581, 537, 342, 153], "900 K": [-347, 198, 378, 191]}, "seebeck_coefficient_with_scattering_by_density_of_states_microvolt_per_K": {"300 K": [642, 444, 248, 69], "600 K": [256, 507, 316, 130], "900 K": [-469, -159, 337, 164]}, "seebeck_coefficient_by_axis_microvolt_per_K": {"best conducting": {"300 K": [661, 463, 267, 98], "600 K": [736, 544, 347, 158], "900 K": [-576, 566, 388, 194]}, "second": {"300 K": [650, 452, 255, 87], "600 K": [-106, 510, 328, 137], "900 K": [563, -466, 311, 176]}, "third": {"300 K": [652, 453, 254, 54], "600 K": [656, 497, 299, 102], "900 K": [175, 460, 345, 161]}}, "conductivity_over_relaxation_time_1e18_per_ohm_m_s": {"300 K": [0.016, 0.16, 1.6, 15], "600 K": [0.017, 0.15, 1.5, 15], "900 K": [0.27, 0.23, 1.5, 15]}, "conductivity_over_relaxation_time_by_axis_1e18_per_ohm_m_s": {"best conducting": {"300 K": [0.038, 0.38, 3.7, 38], "600 K": [0.039, 0.38, 3.8, 39], "900 K": [0.63, 0.42, 3.9, 39]}, "second": {"300 K": [0.0051, 0.051, 0.51, 4.8], "600 K": [0.0092, 0.047, 0.46, 4.4], "900 K": [0.15, 0.25, 0.45, 4.0]}, "third": {"300 K": [0.004, 0.04, 0.4, 3.2], "600 K": [0.0034, 0.033, 0.32, 2.5], "900 K": [0.016, 0.031, 0.26, 2.2]}}, "undoped_seebeck_coefficient_microvolt_per_K": {"600 K": -535, "900 K": -394}, "undoped_seebeck_coefficient_with_scattering_by_density_of_states_microvolt_per_K": {"600 K": -678, "900 K": -477}, "undoped_seebeck_coefficient_by_axis_microvolt_per_K": {"best conducting": {"600 K": -770, "900 K": -571}, "second": {"600 K": 705, "900 K": 538}, "third": {"600 K": 31, "900 K": 96}}, "undoped_conductivity_over_relaxation_time_1e18_per_ohm_m_s": {"600 K": 0.014, "900 K": 0.3}, "undoped_conductivity_over_relaxation_time_by_axis_1e18_per_ohm_m_s": {"best conducting": {"600 K": 0.034, "900 K": 0.74}, "second": {"600 K": 0.006, "900 K": 0.13}, "third": {"600 K": 0.00097, "900 K": 0.015}}, "undoped_carriers_of_each_sign_per_cm3": {"600 K": 1.4e+17, "900 K": 3e+18}, "fermi_level_below_the_valence_band_top_eV": {"300 K": [-0.14, -0.08, -0.02, 0.09], "600 K": [-0.32, -0.21, -0.08, 0.07], "900 K": [-0.43, -0.34, -0.17, 0.04]}, "conductivity_mass_in_electron_masses": {"300 K": [1.8, 1.8, 1.8, 1.8], "600 K": [1.8, 1.8, 1.8, 1.8], "900 K": [1.9, 1.9, 1.9, 1.9]}, "seebeck_mass_in_electron_masses": {"300 K": [3.6, 3.6, 3.5, 3.3], "600 K": [3.3, 3.3, 3.3, 3.2], "900 K": [3.1, 3.1, 3.1, 3.0]}, "highest_power_factor_over_relaxation_time_1e10_W_per_m_K2_s": {"300 K": 14, "600 K": 36, "900 K": 55}, "doping_at_that_power_factor_per_cm3": {"300 K": 4e+20, "600 K": 1e+21, "900 K": 1e+21}, "seebeck_coefficient_at_that_power_factor_microvolt_per_K": {"300 K": 150, "600 K": 153, "900 K": 191}, "gap_of_these_bands_eV": 0.77}, "ground_state": {"method": "r²SCAN+rVV10", "program": "dft", "energy_above_hull_meV_per_atom": 0, "magnetic_order": "none"}, "notes_on_the_results": {"notes": ["The undoped crystal's own electrons and holes change the coefficient by 10 μV/K or more up to 10¹⁸ per cm³ at 600 K and up to 10¹⁹ at 900 K, and the second set's often at heavier doping and lower temperature too. Those values, of which some even have their sign reversed, hang on the gap, and on giving electrons and holes the same relaxation time. r²SCAN usually makes a gap too narrow. HSE06 gives these bands a gap of 1.25 eV.", "The bands have a gap of 0.77 eV, against a gap of 0.81 eV without spin–orbit coupling.", "Within 0.3 eV of their top, the valence bands have maxima at Γ (one valley), at a point near k = (0.14, 0, −0.29) (2 valleys, 0.10 eV lower), at Γ (one valley, 0.26 eV lower) and at a point near k = (0.31, 0, −0.04) (2 valleys, 0.27 eV lower). Here k is in the reciprocal axes of the conventional cell. Valleys with a barrier of under 15 meV between them count as one. Where two bands cross, the interpolation can make the crossing look like a valley.", "The sums count the calculated bands' states within 1.2 eV of the band edges, with BoltzTraP2's limit on the Fermi function's argument (fd._FD_XMAX) set to 60. For the second set, our script finds the mean squared velocity at each energy in bins of 0.005 meV, on up to eight randomly shifted k-meshes.", "BoltzTraP2 interpolated the bands from 1,327 k-points that symmetry leaves distinct, and misses further points near the edges by about 1 meV. The crystal's lattice planes lie up to 9.3 Å apart, so each k-point near a band edge was put on a line of 12 across the zone, at right angles to those planes. As a check, the sums were repeated with lines of half as many, and with a Fourier series that is smoother from one line to the next, each time with other random shifts. That changes the given tables of Seebeck coefficients and conductivities by 4% or less, with a coefficient's size taken as at least 86 μV/K and at most 500.", "The undoped values hang on the gap, and the coefficient above all on the assumption that electrons and holes have the same relaxation time. At 300 K so few carriers cross the gap that they aren't given.", "The values without an axis are for grains of all orientations side by side. In so low a symmetry the axes are the conductivity's principal ones, which are found anew at each doping and temperature. It can conduct under 5% as well along the third as it does at best, so the coefficient there is of little use, and a few carriers of the other sign can set it.", "The highest power factor is sought among the dopings of 10¹⁷ to 10²¹ per cm³ that give the coefficient the carriers' own sign, and leave the Fermi level within 0.5 eV of the gap. At 600 and 900 K it is still rising at one of those limits.", "The remaining notes are on the crystal's structure and ground state.", "At its size, the gap in r²SCAN+rVV10 is typically 20 to 40% too narrow, by our tests, and can be under half the real one."]}, "run_times": {"this_property": ["r²SCAN single point, 2 runs (8 atoms): 6 s (48 k-points) and 12 s (210 k-points) on 4 vCPUs (Intel Xeon).", "r²SCAN single point with band energies, 3 runs (8 atoms, 48 k-points): from 5 s (bands at 10 k-points) to 11 s (bands at 114 k-points) on 4 vCPUs (AMD EPYC), summing to 22 s.", "r²SCAN+SOC single point with band energies, 4 runs (8 atoms, 48 k-points): from 11 s (bands at 66 k-points) to 37 s (bands at 280 k-points) on 16 vCPUs (AMD EPYC), summing to 1.7 min.", "r²SCAN+SOC single point with band energies, 3 runs (8 atoms, 48 k-points): from 2.5 min to 5.1 min (both of those: bands at 219 k-points) on 4 vCPUs (Intel Xeon), summing to 12 min.", "BoltzTraP2, band interpolation and Boltzmann transport, 3 runs (8 atoms, 11 bands): from 43 s to 91 s (both of those: 1,327 irreducible k-points) on 4 vCPUs (AMD EPYC), summing to 3.5 min.", "BoltzTraP2, band interpolation and search for valleys (8 atoms, 11 bands, 675 irreducible k-points): 25 s on 4 vCPUs (AMD EPYC).", "Together these used 95 vCPU-minutes."]}}